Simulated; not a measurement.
{"formula": "Ca6ThTe8", "space_group": "Fm-3m", "property": "refractive index and optical absorption", "method": {"name": "r²SCAN+rVV10 by independent particles, moved to HSE06's gap, without excitons, local fields, phonons or spin–orbit coupling", "program": "dft", "known_error": "In our tests on 54 crystals with direct gaps over 1.2 eV, it missed the refractive index measured below the gap by 3% on average, while Abbe numbers were about a quarter too high, and absorption near the edge was often only half the measured."}, "notes": ["If p, d or f levels of Te form a band edge, spin–orbit coupling mixes them, which can brighten a weak or forbidden transition, though not one that parity forbids.", "The onsets share the error of HSE06's gap. In our tests on 150 semiconductors to which it gave 1 to 4 eV, HSE06 missed the measured gap by 0.3 eV on average, and was up to about 1 eV too narrow in ionic ones.", "The remaining notes are on the crystal's structure and ground state.", "The gap in r²SCAN+rVV10 is typically 20 to 30% too narrow, by our tests.", "With spin–orbit coupling a gap in r²SCAN+rVV10 is usually too narrow, so it needn't be nearer the real one than the gap without."], "caution": "Some of these results are doubtful; see the notes after them.", "structure": {"cell": {"a": 12.689}, "sites": [["Ca", "24d", 0, 0.25, 0.25], ["Th", "4a", 0, 0, 0], ["Te", "8c", 0.25, 0.25, 0.25], ["Te", "24e", 0.2481, 0, 0]], "relaxed_in": "r²SCAN+rVV10", "starting_structure": "a calculated one from the Alexandria database"}, "values": {"refractive_index_at_long_wavelengths": 2.51, "electronic_permittivity": 6.3, "refractive_index_at_589_nm": 2.77, "abbe_number": null, "onset_of_direct_absorption_at_1_per_μm_eV": 2.59, "onset_above_band_gap_eV": 0.47, "onset_of_direct_absorption_at_10_per_μm_eV": 2.97, "direct_absorption_at_589_nm_per_μm": 0, "efficiency_of_an_ideal_solar_cell_0.5_μm_thick_by_direct_absorption_percent": 11.1}, "ground_state": {"method": "r²SCAN+rVV10", "program": "dft", "energy_above_hull_meV_per_atom": 21, "magnetic_order": "none"}, "notes_on_the_results": {"notes": ["Every transition is moved up by 0.32 eV, which makes the least direct gap 2.12 eV, as in HSE06. That is also its band gap.", "The transition across r²SCAN+rVV10's least direct gap, at Γ, is weak: its Kane energy 2|p|²/m is 0.05 eV, as a mean over polarisations. Several states lie at each end, and the Kane energy is summed over those at one end. The first transition at that point whose mean Kane energy is 1 eV or more lies 0.74 eV higher.", "Direct absorption that is under 1 per μm, but can still matter in a thick piece, begins at the least direct gap of 2.12 eV.", "Up to 9 eV, the mean ε₂, smoothed by 0.1 eV, has peaks of 9.1 at 4.5 eV, 9.8 at 5.7 eV and 8.9 at 7.2 eV.", "The index rises by 0.2761 from 656 to 486 nm, for an Abbe number of 6.4, which doesn't count, since the crystal absorbs at or near those wavelengths.", "Sunlight (AM1.5G) offers 12.0 mA/cm² above the band gap of 2.12 eV, of which a film 500 nm thick on a mirror, with no reflection at its front, absorbs 6.7. With only the radiative loss of a perfect absorber with that gap, a film's efficiency would be 11.1%.", "Spin–orbit coupling, which is left out, narrows the least direct gap by 0.32 eV, and may move the onsets by as much. The absorption at 589 nm could then be much stronger. A solar cell's efficiency could be far from this one."]}, "run_times": {"this_property": ["HSE06 single point with band energies (15 atoms, 3×3×3 k-mesh, bands at 3 k-points): 81 s on 16 vCPUs (Intel Xeon).", "r²SCAN+rVV10 single point with independent-particle optics (15 atoms, 4×4×4 k-mesh, 230 bands, k·p interpolation between the k-points): 1.9 min on 4 vCPUs (Intel Xeon).", "r²SCAN+rVV10 single point with independent-particle optics (15 atoms, 4×4×4 k-mesh, 1 k-point for the optics, 73 empty bands): 48 s on 4 vCPUs (Intel Xeon).", "Together these used 32 vCPU-minutes."]}}